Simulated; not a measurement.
{"formula": "CaHgF6", "space_group": "R-3", "property": "band gap", "method": {"name": "HSE06, without phonons or spin–orbit coupling, but for the values that name the coupling", "program": "dft", "known_error": "We have no test on such magnets, and in our tests on 44 magnetic insulators of 3d metals HSE06 missed the measured gap by 0.7 eV on average."}, "notes": ["The least direct gap is taken within one spin.", "HSE06's band edges were sought on its k-mesh, at points where the ground state's bands lie at or near their edges, and where its own levels pointed to a narrower gap. So a place that symmetry doesn't fix is usually taken from those bands, and is only rough.", "That is with the moments along c, and is only an estimate, since a magnet's band edges may be other states in the two methods.", "Coordinates of k are in the reciprocal axes of the conventional cell.", "The remaining notes are on the crystal's structure and ground state.", "r²SCAN can choose the wrong magnetic order, or give one to a crystal that really has none."], "caution": "The crystal's structure or ground state is in some doubt; see the notes after the results.", "values": {"band_gap_eV": 2.44, "gap_type": "between opposite spins", "valence_top_at": "zone-boundary point k = (0.5, 0, 0.5)", "conduction_bottom_at": "zone-boundary point k = (0, 0.5, 1)", "least_direct_gap_eV": 3.23, "least_direct_gap_at": "near k = (0, 0.25, 0.5)", "band_gap_with_spin_orbit_eV": 2.39, "sizes_of_the_largest_moments_within_atomic_spheres_μB": {"Hg": 0.63, "F": 0.23}}, "structure": {"cell": {"a": 5.257, "c": 15.483}, "sites": [["Ca", "3a", 0, 0, 0], ["Hg", "3b", 0, 0, 0.5], ["F", "18f", 0.0064, 0.3189, 0.42]], "relaxed_in": "r²SCAN", "starting_structure": "a calculated one from the Alexandria database"}, "ground_state": {"method": "r²SCAN", "program": "dft", "energy_above_hull_meV_per_atom": 101, "band_gap_eV": 1.1, "band_gap_with_spin_orbit_eV": 1.05, "magnetic_order": "ferromagnetic", "kind_of_order_is_decided_in_this_method": false}, "notes_on_the_results": {"notes": ["The valence top is in the majority spin, and the conduction bottom in the other.", "The gap with spin–orbit coupling is HSE06's, less the 0.05 eV that the coupling takes from the gap in r²SCAN on this structure.", "The remaining notes are on the crystal's structure and ground state.", "The magnetic order is undecided, since the lowest states are too close to rank with confidence.", "The gap depends on the order: in r²SCAN and on the same k-points, another state, with opposed spins and no net moment, has a gap that is 0.17 eV wider."]}, "run_times": {"this_property": ["HSE06 single point with band energies (8 atoms, 4×4×4 k-mesh, bands at 1 k-point, spin-polarised): 17 s on 16 vCPUs (Intel Xeon)."]}}